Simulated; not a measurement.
{"formula": "Ba4SrF10", "space_group": "I4/m", "property": "band gap under pressure", "method": {"name": "r²SCAN, from cells of slightly less and more volume with the shape and atoms relaxed, at 0 K", "program": "dft", "known_error": "In our tests of r²SCAN on nine mostly stiff crystals without moments, the gap's dE/d ln V was on average 1.0 eV from the measured one and its dE/dP 7 meV per GPa, though a soft crystal's error per GPa can be many times that."}, "notes": ["The remaining notes are on the crystal's structure and ground state.", "The gap of a halide in r²SCAN is typically 25 to 35% too narrow, by our tests."], "structure": {"cell": {"a": 9.664, "c": 6.119}, "sites": [["Ba", "8h", 0.2024, 0.3991, 0], ["Sr", "2a", 0, 0, 0], ["F", "4d", 0, 0.5, 0.25], ["F", "16i", 0.0967, 0.1931, 0.2406]], "relaxed_in": "r²SCAN", "starting_structure": "a calculated one from the Alexandria database"}, "values": {"gap_slope_with_pressure_meV_per_GPa": 65.9, "gap_slope_with_log_volume_eV": -4.17, "least_direct_gap_slope_with_log_volume_eV": -4.43, "hydrostatic_bulk_modulus_GPa": 63.3}, "ground_state": {"method": "r²SCAN", "program": "dft", "energy_above_hull_meV_per_atom": 8, "band_gap_eV": 7.39, "magnetic_order": "none"}, "notes_on_the_results": {"notes": ["With 2% less and more volume (steps of 0.02 in ln V), and the shape and atoms relaxed, the pressure changes by +1.33 and −1.21 GPa, which is a bulk modulus of 63.3 GPa. Each 1% of volume changes a by 0.34% and c by 0.33%.", "The r²SCAN gap changes by +83 meV when squeezed and by −84 meV when stretched, so dE/d ln V is −4.17 eV and dE/dP is 65.9 meV per GPa.", "The least direct gap changes by +89 meV when squeezed and by −88 meV when stretched, so its dE/d ln V is −4.43 eV and its dE/dP is 70.0 meV per GPa."]}, "run_times": {"this_property": ["r²SCAN relaxation in a fixed cell, 5 runs (15 atoms, 160 k-points): from 8 s (1 step) to 12 s (3 steps) on 16 vCPUs (AMD EPYC), summing to 48 s.", "r²SCAN single point with band energies, 3 runs (15 atoms, 32 k-points, bands at 39 k-points): 14 to 15 s each on 4 vCPUs (AMD EPYC), summing to 43 s.", "Together these used 16 vCPU-minutes."]}}